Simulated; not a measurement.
{"formula": "Cu2AuPSe4", "space_group": "I-42m", "property": "relaxed structure and formation energy", "method": {"name": "r²SCAN", "program": "dft", "known_error": "On compounds other than oxides and halides in our tests, it missed measured formation enthalpies by 0.06 eV per atom and volumes by 1.6% on average. Its competing phases and elements may have used one too. Put on one zero, their energies agreed within 0.13 meV per atom in nine of ten, but about one magnetic run in fifty ended in another state."}, "notes": ["A learned potential took the relaxation's first steps, and DFT finished it. No distortion of lower symmetry was looked for, except any that an order of spins or orbitals brings, so the crystal may be unstable against one.", "The values with spin–orbit coupling rest on a further run, with no atom moved. All the others leave it out.", "The hull is built from a list of measured and predicted phases of these elements, in the same method. Most of those were relaxed by a learned potential and then loosely by DFT, which in a few left the potential's cell as it was.", "In our tests the cohesive energies of 22 transition metals missed by 0.4 eV per atom on average, and a compound carries its elements' errors in proportion.", "The formation energy is relative to fcc Cu, fcc Au, black P (measured enthalpies usually start from red P or else from white P, which lies higher) and trigonal Se.", "Our list of phases has no other structure of this formula, so none was compared.", "Its two gaps alone don't show whether spin–orbit coupling has inverted the bands.", "r²SCAN puts Cu's and Ag's filled d levels too high, so such a compound's gap is typically 0.6 to 1.1 eV too narrow, and can close."], "caution": "Some of these results are doubtful; see the notes after them.", "values": {"formation_energy_eV_per_atom": -0.123, "energy_above_hull_meV_per_atom": 58, "cohesive_energy_eV_per_atom": 3.21, "band_gap_eV": 0.08, "gap_is_direct": true, "least_direct_gap_eV": 0.08, "density_g_per_cm3": 6.45, "volume_Å3_per_atom": 21.59, "magnetic_order": "none", "formation_energy_with_spin_orbit_eV_per_atom": -0.118, "band_gap_with_spin_orbit_eV": 0.06, "least_direct_gap_with_spin_orbit_eV": 0.06, "dimensions_of_bonding": 3, "is_polar": false, "nearest_neighbours_Å": {"P–Se": 2.28, "Cu–Se": 2.4, "Au–Se": 2.61}, "neighbours": {"Cu": "4 Se at 2.40 Å [CuSe₄ tetrahedron, angles 106 to 116°]", "Au": "4 Se at 2.61 Å [AuSe₄ tetrahedron, angles 106 to 117°]", "P": "4 Se at 2.28 Å", "Se": "1 P at 2.28 Å, 2 Cu at 2.40 Å and 1 Au at 2.61 Å"}, "shortest_distances_of_other_pairs_Å": {"Cu–Au": 3.89}, "lowest_mixture_of_other_formulas": [{"formula": "Cu3PSe4", "space_group": "Pmn2_1", "share_of_atoms": 0.667, "formation_energy_eV_per_atom": -0.206, "structure_is_from": "the Materials Project"}, {"formula": "AuSe", "space_group": "C2/m", "share_of_atoms": 0.182, "formation_energy_eV_per_atom": -0.132, "structure_is_from": "the Materials Project"}, {"formula": "AuPSe4", "space_group": "P-1", "share_of_atoms": 0.114, "formation_energy_eV_per_atom": -0.117, "structure_is_by_analogy": true}, {"formula": "Au2P3", "space_group": "C2/m", "share_of_atoms": 0.038, "formation_energy_eV_per_atom": -0.166, "structure_is_from": "the Materials Project"}], "energy_above_that_mixture_meV_per_atom": 58}, "structure": {"cell": {"a": 5.71, "c": 10.594}, "sites": [["Cu", "4d", 0, 0.5, 0.25], ["Au", "2a", 0, 0, 0], ["P", "2b", 0, 0, 0.5], ["Se", "8i", 0.2255, 0.2255, 0.3706]], "relaxed_in": "r²SCAN", "before_relaxation": {"source": "a calculated one from the Alexandria database", "space_group": "I-42m", "cell": {"a": 5.771, "c": 10.74}, "sites": [["Cu", "4d", 0, 0.5, 0.25], ["Au", "2a", 0, 0, 0], ["P", "2b", 0, 0, 0.5], ["Se", "8i", 0.2267, 0.2267, 0.3703]]}}, "notes_on_the_results": {"notes": ["With a gap as narrow as this crystal's, r²SCAN can put the wrong valley lowest, as it does in Ge.", "Through its 4 Se, Cu shares corners with 4 Cu (Cu–Se–Cu 115°), 4 Au and 4 P. Through its 4 Se, Au shares corners with 8 Cu and 4 P. Through its 4 Se, P shares corners with 8 Cu and 4 Au.", "No lower state came from starting with parallel spins.", "The band gap is direct, at Γ."]}, "run_times": {"relaxation_and_ground_state": ["The learned potential PET-MAD, first guess at the structure, which DFT may not use (8 atoms): 12 s on 4 vCPUs (AMD EPYC).", "r²SCAN single point, 6 runs (8 atoms): from 9 s (144 k-points) to 30 s (600 k-points) on 4 vCPUs (AMD EPYC), summing to 99 s.", "r²SCAN relaxation (8 atoms, 245 k-points, 5 steps): 19 s on 4 vCPUs (AMD EPYC).", "r²SCAN single point with band energies, 3 runs (8 atoms, 245 k-points): from 11 s (bands at 3 k-points) to 37 s (bands at 114 k-points) on 4 vCPUs (AMD EPYC), summing to 59 s.", "r²SCAN+SOC single point with band energies, 2 runs (8 atoms, 144 k-points): 16 s (with a search for the band edges over many further k-points) and 17 s (bands at 9 k-points) on 16 vCPUs (AMD EPYC).", "Together these used 21 vCPU-minutes."]}}